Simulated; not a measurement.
{"molecule": "NbF5(thf)", "what": "The cross section and rate for the ionisation of pentafluoro(tetrahydrofuran)niobium by electrons, with its polarisability, in the gas", "formula": "C4H8F5NbO", "ligands": {"thf": "tetrahydrofuran"}, "about": "Each species is calculated as one molecule in vacuum, in its lowest form found. Molecules are chosen to fill series, and some have never been made.", "series": ["The ions of NbF5L (L neutral), in the gas"], "method": {"structure": "The lowest form found of the neutral, a singlet, from starts that the learned potential OrbMol-v2 proposed. It was relaxed in ωB97X-D3(BJ), in PySCF.", "cross_section": "The binary-encounter-Bethe (BEB) model of Kim and Rudd (Phys. Rev. A 50, 3954), a formula with no fitted constant, on the binding and kinetic energies of Hartree–Fock orbitals from PySCF 2.15.1. Those are in def2-TZVP. The level with the largest share (96%) of the orbital that ωB97X-D3(BJ)'s ion lacks is moved to ωB97M-V's vertical ionisation energy, as is any that lies above that, and the others keep Hartree–Fock's energies, which are often too deep. The rates depend strongly on those levels, so they're rougher than the peak. It's the total over all the ions that a collision gives, but leaves out excitation followed by autoionisation. Orbitals of like energies are listed together. Atoms beyond Ne have that basis uncontracted, and SBKJC core potentials, after Huo and Kim (Chem. Phys. Lett. 319, 576). Ionisation from those cores is left out.", "on_G₀W₀'s_levels": "The same sum, on ωB97X-D3(BJ)'s orbitals in that basis, with their binding energies from PySCF's G₀W₀ (density-fitted, by analytic continuation), and with no level moved. Each estimates a band of the photoelectron spectrum, without spin–orbit coupling, though beyond about 20 eV a real band often breaks up into satellites. Levels that DFT puts deeper than 40 eV only keep DFT's energies, and are marked so. A level's make-up is Löwdin's, in the free atoms' orbitals.", "dipole_and_polarisability": "ωB97M-V without its VV10 term, in PySCF, with all electrons in x2c-TZVPPall and diffuse functions. The polarisability is the electronic part alone, from the dipole in small static fields."}, "checks_against_measurements": ["On 1 measured peak cross section of a transition metal's compound, BEB on Hartree–Fock's levels is off by 0.30 Å² (2.0%), but that is too few to judge. BEB on G₀W₀'s levels is off by 9.7%.", "The rates, and the cross sections away from the peak, aren't checked.", "On 23 measured first photoelectron bands of transition metals' compounds (mostly closed shells), G₀W₀ is off by a mean of 0.25 eV (2.6%) and at most 0.7 eV, which passes the limit of 5% that was set beforehand. Their deeper levels aren't checked.", "On 16 measured polarisabilities (of hydrides, halides, three metallocenes and OsO4), ωB97M-V is off by a mean of 0.31 Å³ (3.6%), which passes the limit of 6% that was set beforehand, as do its trends. It had no case like this one, so this counts as unchecked."], "vertical_ionisation_energy_eV": {"ωB97M-V": 11.2, "PBE0-D3(BJ)": 10.97, "r²SCAN-D4": 10.7, "B2GP-PLYP-D3(BJ)": 11.3}, "Hartree–Fock_orbitals_[binding_eV,kinetic_eV,electrons]": [[13.2, 50.4, 2, "moved to the ionisation energy"], [13.9, 30.8, 2], [14.3, 36.6, 2], [14.6, 36.3, 2], [15.5, 52.0, 2], [16.4, 89.2, 2], [16.5, 47.8, 2], [16.9, 64.6, 2], [17.0, 82.5, 8], [17.4, 65.2, 4], [17.5, 70.0, 2], [17.6, 81.1, 2], [17.9, 60.0, 2], [18.6, 80.0, 2], [19.0, 70.4, 6], [19.4, 72.4, 2], [20.0, 77.9, 2], [20.2, 37.0, 2], [20.7, 47.5, 2], [23.2, 37.8, 2], [23.4, 42.0, 2], [28.4, 40.3, 2], [30.1, 40.4, 2], [39.3, 67.7, 2], [41.2, 106.8, 4], [42.5, 104.5, 6], [51.8, 48.4, 6], [81.0, 31.5, 2], [307.3, 436.0, 8], [561.6, 794.4, 2], [715.2, 1013.4, 10]], "BEB_cross_section_Å²": {"12 eV": 0.06, "15 eV": 0.41, "20 eV": 2.55, "30 eV": 8.24, "50 eV": 14.3, "70 eV": 16.8, "100 eV": 17.7, "200 eV": 15.7, "500 eV": 10.1, "1000 eV": 6.37}, "its_peak": {"eV": 104, "Å²": 17.7}, "BEB_rate_coefficient_for_Maxwellian_electrons_m³_per_s": {"kT = 2 eV": {"value": 7.7e-17, "with_the_methods'_highest_and_lowest_ionisation_energies": [7.4e-17, 9.2e-17]}, "kT = 3 eV": {"value": 1e-15, "with_the_methods'_highest_and_lowest_ionisation_energies": [9.9e-16, 1.1e-15]}, "kT = 5 eV": {"value": 1e-14, "with_the_methods'_highest_and_lowest_ionisation_energies": [1e-14, 1.1e-14]}, "kT = 10 eV": {"value": 7.8e-14, "with_the_methods'_highest_and_lowest_ionisation_energies": [7.8e-14, 7.9e-14]}}, "on_G₀W₀'s_levels": {"G₀W₀_levels_[binding_eV,kinetic_eV,electrons,make-up]": [[11.7, 56.3, 2, "56% O 2p, 23% H 1s"], [13.2, 32.1, 2, "52% C 2p, 45% H 1s"], [13.5, 40.4, 4, "73% C 2p"], [13.8, 91.9, 2, "100% F 2p"], [13.9, 65.6, 2, "32% F 2p, 32% O 2p"], [14.4, 86.2, 10, "95% F 2p"], [14.9, 81.8, 4, "92% F 2p"], [15.0, 71.1, 2, "74% F 2p"], [15.4, 44.8, 2, "40% C 2p, 22% H 1s"], [15.9, 79.8, 2, "86% F 2p"], [16.0, 58.2, 2, "34% F 2p, 24% C 2p"], [16.1, 30.1, 2, "63% C 2p, 29% H 1s"], [16.4, 68.6, 4, "74% F 2p, 22% Nb 4d"], [16.6, 57.8, 2, "43% F 2p"], [16.8, 74.6, 2, "71% F 2p"], [17.1, 78.5, 2, "78% F 2p"], [18.3, 31.5, 2, "55% C 2p, 20% O 2p"], [18.5, 40.8, 2, "32% C 2p, 30% O 2p"], [20.9, 39.0, 2, "31% C 2p, 28% C 2s"], [21.0, 42.9, 2, "33% C 2s, 26% H 1s"], [25.0, 41.7, 2, "52% C 2s, 20% H 1s"], [26.2, 42.0, 2, "53% C 2s"], [33.3, 67.8, 2, "58% O 2s"], [35.0, 109.7, 4, "93% F 2s"], [36.0, 105.9, 6, "85% F 2s"], [45.6, 46.6, 6, "92% Nb 4p", "DFT's"], [70.6, 31.3, 2, "97% Nb 4s", "DFT's"], [281.2, 435.5, 8, "99% C 1s", "DFT's"], [525.0, 793.8, 2, "100% O 1s", "DFT's"], [673.5, 1012.9, 10, "100% F 1s", "DFT's"]], "BEB_cross_section_Å²": {"12 eV": 0.0216, "15 eV": 0.675, "20 eV": 4.43, "30 eV": 11.3, "50 eV": 18.1, "70 eV": 20.6, "100 eV": 21.4, "200 eV": 18.6, "500 eV": 11.8, "1000 eV": 7.38}, "its_peak": {"eV": 97, "Å²": 21.4}, "BEB_rate_coefficient_for_Maxwellian_electrons_m³_per_s": {"kT = 2 eV": 1.2e-16, "kT = 3 eV": 1.6e-15, "kT = 5 eV": 1.5e-14, "kT = 10 eV": 1.1e-13}, "agreement": "Its first level, at 11.65 eV, is 4% above ωB97M-V's vertical ionisation energy. Its peak is 21% above that on Hartree–Fock's levels, and its rate at kT = 3 eV is 60% above theirs."}, "in_ωB97M-V": {"dipole_moment_D": 6.19, "mean_polarisability_Å³": 13.7}, "atoms_in_ωB97X-D3(BJ)_Å": "Nb 0.000 0.000 0.000; F 0.856 -1.624 0.117; F -1.758 -0.660 -0.058; F -0.027 0.175 -1.868; F 1.535 1.082 0.026; F -0.246 0.333 1.830; C -2.686 3.593 0.034; C -1.455 4.200 -0.648; C -0.704 2.967 -1.131; O -1.022 1.948 -0.143; C -2.108 2.369 0.728; H -3.433 3.291 -0.717; H -3.170 4.278 0.744; H -1.706 4.877 -1.477; H -0.846 4.759 0.080; H -1.057 2.604 -2.108; H 0.389 3.074 -1.155; H -2.802 1.524 0.823; H -1.674 2.599 1.713", "run_times": ["ωB97X-D3(BJ) relaxations of a neutral species, with its vibrations, and its single points in four functionals and with spin–orbit coupling, and its ions at that structure, its Hartree–Fock orbitals and its dipole in small fields, in PySCF (19 atoms): 1,493 s on 16 vCPUs (AMD EPYC).", "ωB97X-D3(BJ) single points of a neutral and its cation, with the neutral's Hartree–Fock orbitals and G0W0 levels, in PySCF (19 atoms): 212 s on 16 vCPUs (Intel Xeon)."]}